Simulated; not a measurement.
{"formula": "CuZnTi(PO4)3", "space_group": "R3c", "property": "Bader charges", "method": {"name": "r²SCAN, with Bader's analysis of the density", "program": "our DFT code", "known_error": "In our tests on over 100 crystals, our DFT code's and VASP's mean charges of an element differed by 0.01 e in the median, and by about 0.3 e at most, in perchlorates, where our DFT code's match a calculation with all the electrons."}, "notes": ["Sites are numbered by element in the order of the structure's list, and are given only where an element's atoms differ by 0.05 e or more.", "A Bader charge is not an oxidation state: in a salt it's usually smaller, and in an alloy it also counts how the atoms share the space.", "Our own script averages the atoms' charges, and gives any maximum of the density on a bond between two like atoms of a non-metal or metalloid to those atoms.", "The remaining notes are on the crystal's structure and ground state.", "r²SCAN can choose the wrong magnetic order, or give one to a crystal that really has none."], "caution": "The crystal's structure or ground state is in some doubt; see the notes after the results.", "structure": {"cell": {"a": 8.504, "c": 20.391}, "sites": [["Cu", "6a", 0, 0, 0.0017], ["Zn", "6a", 0, 0, 0.142], ["Ti", "6a", 0, 0, 0.2876], ["P", "18b", 0.0408, 0.3722, 0.0624], ["O", "18b", 0.0179, 0.1811, 0.0683], ["O", "18b", 0.1336, 0.4684, 0.1248], ["O", "18b", 0.1477, 0.4754, 0.001], ["O", "18b", 0.1692, 0.4827, 0.3866]], "relaxed_in": "r²SCAN", "starting_structure": "a calculated one from the Materials Project"}, "values": {"mean_charges_e": {"Cu": 1.63, "Zn": 1.48, "Ti": 2.44, "P": 3.9, "O": -1.44}, "charges_of_unlike_sites_e": {"O1": -1.41, "O2": -1.44, "O3": -1.43, "O4": -1.47}, "mean_basin_volumes_Å3": {"Cu": 7.5, "Zn": 10.0, "Ti": 6.8, "P": 2.8, "O": 14.8}}, "ground_state": {"method": "r²SCAN", "program": "our DFT code", "energy_above_hull_meV_per_atom": 62, "magnetic_order": "antiferromagnetic"}, "notes_on_the_results": {"notes": ["The remaining notes are on the crystal's structure and ground state.", "Without a U, the gap in r²SCAN of a compound with moments on an open d shell can be several times too narrow."]}, "run_times": {"this_property": ["Our DFT code, r²SCAN single point with Bader charges (36 atoms, 98 k-points, spin-polarised): 85 s on 16 vCPUs (AMD EPYC)."]}}